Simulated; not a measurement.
{"formula": "La4SbTeSe2", "space_group": "Imma", "property": "plasma frequency and Fermi velocity", "method": {"name": "r²SCAN+rVV10", "program": "The DFT code and BoltzTraP2 26.3.1", "known_error": "In our tests on 28 metals, its plasma frequencies missed the measured ones by 13% in the median and were mostly too high, most of all in the magnets Fe and FeSn, at 1.7 and 2.6 times the measured."}, "notes": ["BoltzTraP2 interpolated the bands from 3736 irreducible k-points. The sums over the Fermi surface are at 300 K, without spin–orbit coupling. The plasma frequency is Drude's, unscreened. All electrons are taken to have one mean free path λ, which isn't calculated. Correlations that make electrons heavier are left out."], "values": {"plasma_frequency_eV": 2.94, "rms_fermi_velocity_1e5_m_per_s": 4.55, "resistivity_times_mean_free_path_1e-16_ohm_m2": 27.9, "lowest_plasma_frequency_eV": 2.75, "highest_plasma_frequency_eV": 3.17, "resistivity_times_mean_free_path_along_best_axis_1e-16_ohm_m2": 24.0, "resistivity_times_mean_free_path_along_worst_axis_1e-16_ohm_m2": 31.7}, "structure": {"cell": {"a": 8.862, "b": 8.925, "c": 12.584}, "sites": [["La", "8h", 0, 0.0159, 0.7455], ["La", "8i", 0.241, 0.25, 0.5078], ["Sb", "4a", 0, 0, 0], ["Te", "4c", 0.25, 0.25, 0.25], ["Se", "4b", 0, 0, 0.5], ["Se", "4d", 0.25, 0.25, 0.75]], "relaxed_in": "r²SCAN+rVV10", "starting_structure": "a calculated one from the Alexandria database"}, "ground_state": {"method": "r²SCAN+rVV10", "program": "dft", "energy_above_hull_meV_per_atom": 16, "magnetic_order": "none"}, "notes_on_the_results": {"notes": ["The plasma frequency is 3.17 eV along a, 2.88 along c and 2.75 along b, with a root mean square of 2.94. On their own k-mesh, these sums have 0.50 states per eV and atom at the Fermi level.", "The resistivity times λ is 24.0 × 10⁻¹⁶ Ω m² along a, 29.0 along c and 31.7 along b, with a harmonic mean of 27.9."]}, "run_times": {"this_property": ["r²SCAN+rVV10 single point with band energies, 14 runs (16 atoms, 5×5×5 k-mesh): from 40 s (bands at 33 k-points) to 4.0 min (bands at 1,246 k-points) on 16 vCPUs, summing to 26 min.", "BoltzTraP2, band interpolation and Boltzmann transport, 5 runs (16 atoms, 8 bands): from 3 s (77 irreducible k-points) to 13 s (1,331 irreducible k-points) on 4 vCPUs (Intel Xeon), summing to 29 s.", "BoltzTraP2, band interpolation and Boltzmann transport (16 atoms, 8 bands, 3,736 irreducible k-points): 41 s on 32 vCPUs (AMD EPYC).", "Together these used 7.3 vCPU-hours."]}}